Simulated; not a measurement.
{"formula": "RhIr5B4", "space_group": "C2/m", "property": "plasma frequency and Fermi velocity", "method": {"name": "r²SCAN", "program": "The DFT code and BoltzTraP2 26.3.1", "known_error": "In our tests on 28 metals, its plasma frequencies missed the measured ones by 13% in the median and were mostly too high, most of all in the magnets Fe and FeSn, at 1.7 and 2.6 times the measured."}, "notes": ["BoltzTraP2 interpolated the bands from 3852 irreducible k-points. The sums over the Fermi surface are at 300 K, without spin–orbit coupling. The plasma frequency is Drude's, unscreened. All electrons are taken to have one mean free path λ, which isn't calculated. Correlations that make electrons heavier are left out."], "values": {"plasma_frequency_eV": 6.24, "rms_fermi_velocity_1e5_m_per_s": 7.21, "resistivity_times_mean_free_path_1e-16_ohm_m2": 9.68, "lowest_plasma_frequency_eV": 5.37, "highest_plasma_frequency_eV": 7.13, "resistivity_times_mean_free_path_along_best_axis_1e-16_ohm_m2": 6.78, "resistivity_times_mean_free_path_along_worst_axis_1e-16_ohm_m2": 12.8}, "structure": {"cell": {"a": 15.509, "b": 2.828, "c": 5.708, "beta": 111.32}, "sites": [["Rh", "2a", 0, 0, 0], ["Ir", "2c", 0, 0, 0.5], ["Ir", "4i", 0.3287, 0, 0.3323], ["Ir", "4i", 0.3292, 0, 0.8274], ["B", "4i", 0.1261, 0, 0.8758], ["B", "4i", 0.4324, 0, 0.683]], "relaxed_in": "r²SCAN", "starting_structure": "a calculated one from the Alexandria database"}, "ground_state": {"method": "r²SCAN", "program": "dft", "energy_above_hull_meV_per_atom": 6, "magnetic_order": "none"}, "notes_on_the_results": {"notes": ["The plasma frequency is 7.13 eV along b, 6.10 along c and 5.37 normal to the bc plane, with a root mean square of 6.24. On their own k-mesh, these sums have 0.33 states per eV and atom at the Fermi level.", "The resistivity times λ is 6.78 × 10⁻¹⁶ Ω m² along b, 11.9 at 9° from c and 12.8 at 9° from the normal to the bc plane, with a harmonic mean of 9.68."]}, "run_times": {"this_property": ["r²SCAN single point with band energies, 9 runs (10 atoms, 405 k-points): from 9 s (bands at 180 k-points) to 20 s (bands at 1,284 k-points) on 16 vCPUs (AMD EPYC), summing to 2.0 min.", "BoltzTraP2, band interpolation and Boltzmann transport, 3 runs (10 atoms, 10 bands): from 16 s (463 irreducible k-points) to 24 s (1,332 irreducible k-points) on 4 vCPUs (AMD EPYC), summing to 59 s.", "BoltzTraP2, band interpolation and Boltzmann transport (10 atoms, 10 bands, 3,852 irreducible k-points): 45 s on 32 vCPUs (AMD EPYC).", "Together these used 60 vCPU-minutes."]}}